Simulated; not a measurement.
{"property": "formation energy and charge levels of a defect in a 2D semiconductor or insulator", "host": "monolayer GeS (puckered)", "formula": "GeS", "defect": "Zn on a site of Ge", "symbol": "Zn_Ge", "series": ["Atoms on a site of Ge, in monolayer GeS, with what is put in changing", "Monolayers with Zn on the site of a cation, with the host changing"], "method": "Plane-wave PAW DFT in our DFT code, on a free-standing monolayer that repeats only in its plane, with no symmetry and no vibrations. r²SCAN+rVV10 made 79 rough relaxations in a cell of 48 sites at one k-point, from different sites, remade bonds, random moves and net spins, and from the lowest neutral shapes among 120 relaxations in the learned potential PET-MAD and in another. r²SCAN+rVV10 relaxed the lowest few at each charge in the main cell of 100 sites at Γ, and HSE06, which has no dispersion here, relaxed the lowest few of those, and each charge's shape at the next. r²SCAN+rVV10 also tried HSE06's lowest. rev-vdW-DF2 relaxed only r²SCAN+rVV10's lowest, or failing that HSE06's. Each of these three functionals has its own lattice, which is held. Forces were brought under 0.025 eV/Å. The charges from −2 to +2 were tried. The screened hybrid is a single point on HSE06's structure. It is r²SCAN with a share of exact exchange that follows the sheet's calculated screening, from 12% at short range to 100% at long range. Spin–orbit coupling is only in the values that name it, which are single points with any moment along the normal. Each listed charge's lowest state in the main cell was tested by our DFT code's search for lower electronic states. A charged cell is corrected to a lone defect by our own form of the dielectric-slab correction (after Komsa and others, Phys. Rev. X 4, 031044), with r²SCAN+rVV10's static polarisabilities and the far atoms' potentials.", "lab_check_and_known_error": "This kind missed its lab check for levels, sites and ionisation energies, and passed it for the type of doping. The levels were measured by tunnelling in Mo and W dichalcogenides on substrates, while these sheets are free, and are themselves uncertain by 0.1 to 0.35 eV. With spin–orbit shifts added, HSE06's one-electron levels missed 21 measured depths by 0.30 eV on average (14% of the gap, against a mark of 10%), mostly by being shallower, and ordered 87% of clearly different pairs rightly. Its charge transition levels missed 12 by 0.29 eV (15%), the screened hybrid's by 0.27 (14%), and both ordered only 55% rightly. HSE06 had the measured type of doping in 24 of 26 cases, and the site, shape or spin in 10 of 14, some of them measured on thicker crystals, and two hosts' ionisation energies missed by 3% on average. Before doubtful measurements were set aside those were 25 of 29, 10 of 15 and, for three hosts, 6%. No formation energy was checked against a measurement. In r²SCAN+rVV10, and mostly in Mo and W dichalcogenides, a cell about twice as large moved formation energies and levels by 0.02 eV on average (under 1% of the mean energy or gap), though a shallow carrier's can move by 0.2. In that functional VASP repeated 49 formation energies to 0.02 eV on average (0.7% of their mean size), and 99 levels to under 0.01 eV (0.3% of the gap). In 59 cases from across this kind, a search with three times the starts found an HSE06 state that was over 0.1 eV lower (4% of a typical gap) at 10 of 195 charges, by up to 0.85 eV, though at none in a Mo or W dichalcogenide.", "definitions": "A defect counts as named while its guests stay near their sites and no other atom leaves its own by most of a bond. Other defects of the same atoms, such as swaps, weren't searched in full. Charge transition levels are thermodynamic, between the lowest shapes and spins found at each charge, and include the weakly screened energy of charging a sheet in vacuum. Of the band gaps, only the screened hybrid's and G₀W₀'s have that energy too, so a level just beyond another method's edge (a negative depth) can be inside a free sheet's gap. The screened hybrid's depths can be a few tenths of an eV too large, as its gap is mostly wider than G₀W₀'s and lacks spin–orbit coupling. A substrate or a dielectric would narrow the gap, and make donors and acceptors shallower. A carrier spreads over the cell if its mean weight on the outer half of the atoms is over 60% of that on all. A charge that is only such a carrier isn't counted, and a method that doesn't hold a charge has no value for its levels. A defect that is positive at mid-gap acts as a donor, and one that is negative as an acceptor, while a neutral one may still be a deep trap. There two charges are given where a level lies within 0.1 eV, and a neutral defect's spread carrier counts as given up. The screening length is 2π times the in-plane polarisability. One-electron levels are Kohn–Sham eigenvalues above that method's valence band, aligned by the far atoms with no charge correction. They're among the ten bands on either side of the last filled one, less those that spread over the cell. Without spin or spin–orbit coupling each holds two electrons. HSE06's solid reservoirs have r²SCAN+rVV10's cells, which are scaled to its own minimum unless they hold layers, chains or molecules. In a limit that is rich in one of the host's elements, the monolayer sets the other's, and no further compound is considered. A method in which the monolayer is unstable against its elements has no such limits. Heights count from the bent sheet, and nearest atoms are in Å from the defect's middle, with z along the normal. Moments are Hirshfeld's. A small v is a vacancy.", "notes": ["Zn_Ge(-2) bends or strains the whole cell, so its energy depends on the cell's size.", "Zn_Ge(-2) fits the model of its charge poorly, so its correction is less sure.", "In r²SCAN+rVV10 the level to the charge +2 lies well inside the valence band, and isn't listed.", "At the charge +1, r²SCAN+rVV10 didn't hold a further hole at the defect.", "In the screened hybrid the charge -1 is stable over less than 0.15 eV, which is within the method's error.", "In the screened hybrid the charge -2 isn't listed as stable, since it's the lowest only at Fermi levels where the perfect sheet itself traps carriers, or within 0.05 eV of those."], "host_values": {"lattice_constants_Å": {"HSE06": [3.543, 4.653], "r²SCAN+rVV10": [3.533, 4.606], "rev-vdW-DF2": [3.67, 4.376]}, "bonds_in_HSE06_Å": {"Ge–S": [2.4, 2.41]}, "band_gap_eV": {"HSE06": 2.46, "screened hybrid": 3.46, "r²SCAN+rVV10": 1.98, "rev-vdW-DF2": 1.65, "r²SCAN+rVV10 with spin–orbit coupling": 1.96, "G₀W₀ from r²SCAN, on HSE06's structure": 3.44}, "valence_band_from_the_vacuum_eV": {"HSE06": -5.59, "screened hybrid": -6.14, "r²SCAN+rVV10": -5.34, "rev-vdW-DF2": -5.16, "r²SCAN+rVV10 with spin–orbit coupling": -5.34}, "static_screening_length_in_r²SCAN+rVV10_Å": 34.8, "carriers_trapped_by_the_perfect_sheet": {"about": "In the same cells and methods, the sheet with no defect was searched for a pair of holes or of electrons that traps itself, from joined atoms and broken bonds, and in HSE06 for a single carrier, from a few distortions. A positive depth means that they are lower trapped than in the band, and a negative one that the state is metastable. No barrier to trapping was calculated, and none of this was checked against a measurement.", "states": [{"carriers": "an electron", "structure_in_HSE06": "No bond is made or broken. The sheet bends by 0.1 Å across the cell. The largest moment is 0.28 μB, on Ge.", "transition": "(0/-1)", "below_the_conduction_band_eV": {"HSE06": -0.33, "screened hybrid": 0.19}}, {"carriers": "two electrons", "structure_in_HSE06": "One S lies 0.87 Å outwards and 0.64 Å sideways from a site of S, with 2 Ge at 2.31 Å. From it, that site's other neighbours are 1 Ge at 3.06 Å. Of the host's atoms, these have drawn apart: Ge–S from 2.41 to 3.12 Å and Ge–S from 2.41 to 3.13 Å. The sheet bends by 0.4 Å across the cell.", "transition": "(0/-2)", "below_the_conduction_band_eV": {"HSE06": -0.29, "screened hybrid": 0.2, "r²SCAN+rVV10": -0.5}}, {"carriers": "a hole", "structure_in_HSE06": "No bond is made or broken. The sheet bends by 0.2 Å across the cell. The largest moment is 0.40 μB, on Ge.", "transition": "(+1/0)", "above_the_valence_band_eV": {"HSE06": -0.45, "screened hybrid": 0.01}}, {"carriers": "two holes", "structure_in_HSE06": "One S lies 0.40 Å outwards and 1.13 Å sideways from a site of S, with 3 Ge at 2.27, 2.50 and 2.58 Å. From it, that site's other neighbours are 1 Ge at 4.03 Å. The sheet bends by 0.5 Å across the cell.", "transition": "(+2/0)", "above_the_valence_band_eV": {"HSE06": -0.61, "screened hybrid": -0.24, "r²SCAN+rVV10": -0.97}}]}, "formation_energy_eV_per_formula_unit": {"HSE06": -0.44, "r²SCAN+rVV10": -0.32, "rev-vdW-DF2": -0.46}}, "formation_energy_when_neutral_eV": {"from hcp Zn and diamond-structure Ge": {"HSE06": -0.74, "r²SCAN+rVV10": -0.64, "rev-vdW-DF2": -0.38}, "on the two limits": "They are lower bounds, since a guest's own compounds with the host's elements may form first, which can raise them by several eV.", "Ge-rich, with Zn from hcp Zn": {"HSE06": -0.74, "r²SCAN+rVV10": -0.64, "rev-vdW-DF2": -0.38}, "S-rich, with Zn from hcp Zn": {"HSE06": -1.19, "r²SCAN+rVV10": -0.96, "rev-vdW-DF2": -0.84}}, "charge_with_the_Fermi_level_at_mid_gap": {"HSE06": "0", "screened hybrid": "0", "r²SCAN+rVV10": "0", "rev-vdW-DF2": "0"}, "charges_stable_within_the_gap": {"HSE06": [0], "screened hybrid": [0, -1]}, "charge_transition_levels": [{"transition": "(0/-1)", "from_the_vacuum_eV": {"HSE06": -2.96, "screened hybrid": -3.02, "r²SCAN+rVV10": -3.05, "r²SCAN+rVV10 with spin–orbit coupling": -3.05}, "above_the_valence_band_eV": {"HSE06": 2.63, "screened hybrid": 3.13, "r²SCAN+rVV10": 2.28, "r²SCAN+rVV10 with spin–orbit coupling": 2.28}, "below_the_conduction_band_eV": {"HSE06": -0.18, "screened hybrid": 0.33, "r²SCAN+rVV10": -0.3, "r²SCAN+rVV10 with spin–orbit coupling": -0.33}, "notes_on_the_results": {"caution": ["In HSE06 and the screened hybrid the perfect sheet's own level for trapped electrons is deeper than this one or within 0.2 eV of it, so in this step the defect holds them little better, if at all."]}}, {"transition": "(-1/-2)", "from_the_vacuum_eV": {"HSE06": -2.88, "screened hybrid": -2.91, "r²SCAN+rVV10": -2.84, "r²SCAN+rVV10 with spin–orbit coupling": -2.84}, "above_the_valence_band_eV": {"HSE06": 2.71, "screened hybrid": 3.23, "r²SCAN+rVV10": 2.5, "r²SCAN+rVV10 with spin–orbit coupling": 2.5}, "below_the_conduction_band_eV": {"HSE06": -0.26, "screened hybrid": 0.23, "r²SCAN+rVV10": -0.52, "r²SCAN+rVV10 with spin–orbit coupling": -0.54}, "notes_on_the_results": {"caution": ["In HSE06 and the screened hybrid the perfect sheet's own level for trapped electrons is deeper than this one or within 0.2 eV of it, so in this step the defect holds them little better, if at all."]}}], "agreement_of_the_methods": "HSE06, r²SCAN+rVV10 and rev-vdW-DF2 agree on the sign of the formation energy from the elements, and span 0.36 eV, or 49% of the largest. HSE06, screened hybrid, r²SCAN+rVV10 and rev-vdW-DF2 agree on its charge at mid-gap. From the vacuum, the 3 functionals' (0/-1) levels span 0.09 eV, or 4% of HSE06's gap. From the vacuum, the 3 functionals' (-1/-2) levels span 0.07 eV, or 3% of HSE06's gap.", "states": [{"charge": 0, "method": "HSE06", "net_spin_μB": 0, "structure": "One Zn lies 0.77 Å inwards and 0.36 Å sideways from a site of Ge, with 3 S at 2.25 and 2.27 (×2) Å. The sheet bends by 0.2 Å across the cell.", "Bader_charges_e": ["Zn +0.94"], "one_electron_levels_in_the_gap_eV": {"HSE06": [], "r²SCAN+rVV10 with spin–orbit coupling": []}, "nearest_atoms": ["Zn 0.00 0.00 0.37", "S 0.00 1.30 -1.47", "S -1.85 -1.20 0.90", "S 1.85 -1.20 0.90", "Ge 1.84 -2.03 -1.38", "Ge -1.84 -2.03 -1.38", "S -1.77 3.36 0.82", "S 1.77 3.36 0.82", "Ge -3.58 0.44 1.10", "Ge 3.58 0.44 1.10"]}, {"charge": -1, "method": "HSE06", "net_spin_μB": 1, "structure": "One Zn lies 1.08 Å inwards and 0.47 Å sideways from a site of Ge, with 3 S at 2.25 and 2.29 (×2) Å. The sheet bends by 0.4 Å across the cell.", "largest_moments_μB": ["Ge 0.20", "Ge 0.20", "Zn 0.12", "S 0.06", "S 0.06"], "Bader_charges_e": ["Zn +0.85"], "one_electron_levels_in_the_gap_eV": {"HSE06": ["1.60: up, filled, 52% on Ge, 36% on S, 12% on Zn", "2.32: down, empty, 58% on Ge, 35% on S, 7% on Zn"], "r²SCAN+rVV10 with spin–orbit coupling": ["1.49: filled"]}, "charge_correction_eV": 0.65, "nearest_atoms": ["Zn 0.00 -0.24 -0.07", "S 0.00 1.34 -1.68", "S -1.83 -1.35 0.73", "S 1.83 -1.35 0.73", "Ge -1.62 -2.17 -1.53", "Ge 1.62 -2.17 -1.53", "S 1.77 3.27 0.73", "S -1.77 3.27 0.73", "Ge 3.56 0.25 0.94", "Ge -3.56 0.25 0.94"], "next_states_found": [{"higher_by_eV": {"HSE06": 0.25}, "net_spin_μB": 1, "structure": "One Zn lies 0.15 Å inwards and 0.13 Å sideways from a site of Ge, with 3 S at 2.43 Å."}]}, {"charge": -2, "method": "HSE06", "net_spin_μB": 0, "structure": "One Zn lies 1.28 Å inwards and 0.51 Å sideways from a site of Ge, with 3 S at 2.27 and 2.30 (×2) Å and 2 Ge at 2.67 Å. Of the host's atoms, these have drawn apart: Ge–S from 2.41 to 3.17 Å (×2). The sheet bends by 0.7 Å across the cell.", "Bader_charges_e": ["Zn +0.79"], "one_electron_levels_in_the_gap_eV": {"HSE06": ["1.07: filled, 58% on Ge, 31% on S, 11% on Zn"], "r²SCAN+rVV10 with spin–orbit coupling": ["1.02 (×2): filled"]}, "charge_correction_eV": 2.56, "nearest_atoms": ["Zn 0.00 -0.26 -0.57", "S 0.00 1.53 -1.97", "S 1.81 -1.34 0.34", "S -1.81 -1.34 0.34", "Ge -1.41 -2.06 -1.95", "Ge 1.41 -2.06 -1.95", "S -1.78 3.29 0.55", "S 1.78 3.29 0.55", "Ge -3.54 0.20 0.61", "Ge 3.54 0.20 0.61"]}], "run_times": ["r²SCAN+rVV10 single point in our DFT code (48 atoms): 17 s on 4 vCPUs (AMD EPYC).", "r²SCAN+rVV10 rough relaxations of the search, up to eight in turn, in our DFT code, 17 runs (48 atoms): 29 to 2,109 s each on 4 vCPUs (AMD EPYC, Intel Xeon).", "relaxations with a learned potential, and not DFT (48 atoms): 11 s on one shared H100.", "relaxations with the learned potential PET-MAD, and not DFT (48 atoms): 57 s on 16 vCPUs (Intel Xeon).", "r²SCAN+rVV10 single point in our DFT code, 5 runs (100 atoms): 32 to 150 s each on 16 vCPUs (AMD EPYC, Intel Xeon).", "r²SCAN+rVV10 relaxation in our DFT code, 8 runs (100 atoms): 56 to 356 s each on 16 vCPUs (AMD EPYC, Intel Xeon).", "HSE06 single point in our DFT code (100 atoms): 12 s on one H200.", "HSE06 relaxation in our DFT code, 9 runs (100 atoms): 15 to 25 s each on one H100.", "HSE06 search for a lower electronic state in our DFT code, 3 runs (100 atoms): 29 to 35 s each on one H100.", "r²SCAN+rVV10 search for a lower electronic state in our DFT code, 3 runs (100 atoms): 129 to 201 s each on 16 vCPUs (AMD EPYC, Intel Xeon).", "screened hybrid single point in our DFT code (100 atoms): 23 s on one H200.", "screened hybrid single point with a search for a lower electronic state in our DFT code, 3 runs (100 atoms): 37 to 78 s each on one H100.", "rev-vdW-DF2 single point in our DFT code (100 atoms): 49 s on 16 vCPUs (Intel Xeon).", "rev-vdW-DF2 relaxation with a search for a lower electronic state in our DFT code, 3 runs (100 atoms): 47 to 265 s each on 16 vCPUs (AMD EPYC, Intel Xeon).", "r²SCAN+rVV10 spin–orbit single point in our DFT code (100 atoms): 9 s on one H200.", "r²SCAN+rVV10 spin–orbit single point with a search for a lower electronic state in our DFT code, 3 runs (100 atoms): 11 to 35 s each on one H100."]}